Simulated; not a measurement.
{"material": "amorphous Zr₇₀Al₃₀ oxide", "nominal_atomic_percent": {"Al": 10.53, "O": 64.91, "Zr": 24.56}, "how_its_cells_were_made": "The learned potential PET-MAD-S 1.6 cooled 6 melts of about 98 atoms (starting temperature 3600 to 3900 K) at 80 to 87 K/ps, with its pressure corrected to DFT's, to 45% of their starting temperature, and then to 300 K in a few ps. VASP, in r²SCAN+rVV10 without spin, then relaxed each glass's atoms and volume at 0 K. Springs kept the hot anions from pairing. So fast a quench leaves more disorder than a real glass has, and the composition may really crystallise or unmix.", "cell": "Number 1 of 6. One cell's values scatter about the glass's.", "atoms_in_the_cell": {"Al": 10, "O": 63, "Zr": 24}, "structure": {"method": "A learned potential's quench, last relaxed in r²SCAN+rVV10 by our DFT code.", "cubic_cell_side_angstrom": 10.599, "positions_angstrom": {"Al": [[8.14, 3.25, 1.15], [2.52, 8.81, 2.33], [8.22, 0.02, 5.62], [4.8, 5.67, 0.28], [9.28, 0.77, 8.08], [3.52, 1.47, 5.22], [4.5, 2.39, 7.63], [10.19, 9.58, 3.19], [7.12, 6.06, 2.73], [9.04, 7.43, 0.35]], "O": [[5.36, 6.21, 1.85], [4.09, 3.1, 5.93], [4.16, 9.02, 1.55], [9.77, 0.86, 6.21], [4.84, 1.09, 1.91], [5.74, 2.64, 3.58], [8.09, 0.85, 9.54], [9.45, 2.56, 8.21], [6.3, 2.29, 7.94], [4.46, 0.14, 4.51], [1.02, 3.54, 6.07], [5.73, 10.17, 10.46], [2.97, 2.35, 3.77], [1.8, 7.9, 0.91], [0.16, 10.41, 8.51], [7.78, 8.78, 10.27], [3.36, 8.12, 3.85], [3.12, 5.57, 10.43], [4.14, 0.71, 6.97], [1.07, 8.74, 3.55], [2.72, 8.99, 6.49], [5.42, 7.27, 5.85], [9.74, 9.11, 1.49], [8.05, 7.54, 6.93], [1.98, 2.21, 8.3], [1.84, 1.0, 5.7], [7.64, 1.41, 4.66], [5.65, 9.16, 7.85], [4.14, 4.1, 8.18], [7.63, 3.83, 10.22], [7.65, 1.66, 1.71], [8.59, 6.33, 3.9], [10.52, 7.85, 9.75], [0.9, 3.43, 3.27], [10.24, 6.09, 1.2], [9.87, 3.31, 1.48], [9.35, 3.55, 4.51], [7.76, 4.4, 2.48], [3.3, 5.87, 5.52], [3.51, 4.85, 3.03], [4.82, 3.9, 0.5], [5.45, 7.13, 10.1], [6.87, 4.01, 6.31], [10.54, 0.77, 3.25], [1.98, 10.42, 1.53], [7.09, 9.81, 2.21], [2.55, 10.03, 9.49], [6.3, 7.65, 3.41], [4.33, 1.63, 9.41], [7.71, 6.99, 1.39], [1.0, 5.85, 8.38], [0.15, 7.79, 6.31], [8.46, 6.56, 9.39], [9.36, 4.94, 7.49], [10.34, 0.76, 0.41], [7.88, 10.5, 7.35], [0.97, 5.84, 4.16], [2.7, 2.26, 0.93], [6.65, 9.69, 5.15], [9.02, 9.35, 4.5], [6.29, 5.62, 8.1], [1.12, 4.0, 10.06], [6.05, 5.22, 4.34]], "Zr": [[3.85, 0.24, 0.39], [6.29, 0.38, 8.68], [0.11, 2.01, 4.94], [1.67, 7.58, 5.15], [7.35, 3.49, 4.47], [6.19, 0.57, 3.41], [7.71, 3.9, 8.3], [3.11, 3.45, 9.84], [0.77, 1.93, 1.7], [10.03, 4.93, 2.98], [6.08, 8.33, 1.17], [4.27, 3.02, 2.29], [5.16, 5.12, 6.52], [4.56, 6.51, 3.77], [2.34, 4.24, 4.62], [7.66, 7.82, 4.97], [1.21, 6.19, 10.46], [4.71, 9.26, 6.03], [0.47, 3.78, 8.05], [0.82, 9.59, 10.51], [6.81, 7.53, 8.64], [1.98, 0.21, 7.61], [8.32, 0.03, 0.74], [9.88, 6.87, 7.86]]}}, "density": {"method": "The volume that VASP's r²SCAN+rVV10 gave after the learned potential's quench.", "known_error": "It was 4% from the measured density (root mean square) in 45 oxide glasses and dense films.", "g_per_cm3": 4.84}, "thermal_conductivity": {"method": "Calculated by the harmonic theory of Allen and Feldman, in r²SCAN+rVV10 without spin, by our plane-wave PAW DFT code. That relaxed the cell's atoms again at its volume, to 0.003 eV/Å, and found its force constants by perturbation theory, at 500 eV and Γ. They were interpolated to 4×4×4 wavevectors, with the long-ranged forces of the Born charges. A mode's diffusivity sums its couplings to the others by the heat flux, and we gave that sum's delta function a Gaussian's standard deviation of 1.3 meV, which is four spacings of the lower half of the modes. The modes have Bose–Einstein statistics, and the structure is frozen at every temperature. Anharmonicity, the long free paths of sound waves, any electrons' heat and a film's interfaces are left out.", "known_error": "It usually reads low, and it failed its check on films. For about 55 bulk oxide glasses at room temperature, it gave a median 0.8 of the measured value, and 0.65 to 1.1 for eight in ten. About a quarter of those were measured as diffusivities, which we multiplied by our own heat capacities. For 19 oxide and nitride films the median was 0.8 too, but that range was 0.5 to 1.6, and it predicted the changes between one laboratory's films no better than assuming none. In–Zn and In–Ga–Zn oxides read 0.45 to 0.75, and no oxide of Hf or Zr could be checked. Other temperatures are nearly unchecked, and the cold values can be much lower still, as Si₃N₄'s was at 100 K.", "at_300_k_w_per_m_k": 1.04, "along_x_y_and_z_at_300_k_w_per_m_k": [1.05, 1.05, 1.01], "by_temperature_w_per_m_k": {"100 K": 0.467, "150 K": 0.684, "200 K": 0.844, "250 K": 0.958, "300 K": 1.04, "400 K": 1.14, "500 K": 1.19, "600 K": 1.23}}, "dielectric_response": {"method": "Perturbation theory in r²SCAN+rVV10 by our DFT code, on a shifted 2×2×2 mesh, with the ions' part from the harmonic modes at Γ. One soft mode can dominate that part in a cell.", "known_error": "These weren't themselves checked against measurements. In 356 oxide cells both constants were a median 2% above those of a method in VASP, whose static constant erred by about 25% against measured oxides. That one was 1.6 to 1.8 times too high for five of nine films with much La or Zr, and only 0.4 to 0.6 of the four highest measured constants, those of Nb₂O₅, SrTa₂O₆, LaLuO₃ and a bismuth borate.", "electronic_dielectric_constant": 4.13, "static_dielectric_constant": 18.1, "mean_born_charges_e": {"Al": 3.06, "O": -2.4, "Zr": 5.01}}, "run_times": ["r²SCAN+rVV10 relaxation, perturbation theory with a field and Allen–Feldman sums in our DFT code (97 atoms): 432 s on 16 vCPUs (AMD EPYC)."]}